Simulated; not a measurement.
{"formula": "BiSbSe3", "space_group": "Pnma", "property": "point defect", "of": {"defect": "Se on Sb's site"}, "method": {"name": "r²SCAN+rVV10 supercell at one k-point, searched from several starting structures in PBEsol, corrected for its size, and set against HSE06's band edges", "program": "VASP 6.6.1, with our DFT code for the band edges and the permittivity, and pydefect 0.10.1 for the correction", "known_error": "This sort of defect wasn't checked systematically, but donors' levels deeper than 0.1 eV were 0.4 eV from measured ones on average, and anion vacancies' 0.6 eV; formation energies were 0.5 eV off for Schottky and Frenkel pairs, nearly all in halides, and a like calculation of neutral oxygen vacancies was 0.8 eV off."}, "notes": ["Charges from +1 to −1 were calculated, in a supercell of 60 atoms whose images lie 11.6 Å apart. There, at one mean-value k-point, away from Γ, VASP relaxed eleven defect structures with PBEsol, and then, with r²SCAN+rVV10, the best at each charge that the defect held. A relaxation stops, often at its first step in the second functional, once it is predicted to gain under 4 meV more in the first or 8 meV in the second, and that gain is counted. One that runs out of steps may have up to 50 meV left. The size correction (after Kumagai and Oba) uses a static permittivity of 16 to 128 by axis.", "The remaining notes are on the crystal's structure and ground state.", "The ground state's band edges weren't searched for again with spin–orbit coupling, so its gap with that may be too wide. The ground state's two gaps alone don't show whether spin–orbit coupling has inverted the bands.", "Without spin–orbit coupling, the gap in r²SCAN+rVV10 of a compound of Pb, Bi or Po can be far wider than the real one, as it is in PbTe and Bi₂Te₃.", "With spin–orbit coupling a gap in r²SCAN+rVV10 is usually too narrow, unless the bands are inverted, so it needn't be nearer the real one than the gap without."], "caution": "Some of these results are doubtful; see the notes after them.", "values": {"host_band_gap_eV": 1.34, "stable_charges": [1, 0, -1], "transition_levels": [{"charges": "+1/0", "above_valence_band_eV": 0.73, "below_conduction_band_eV": 0.6}, {"charges": "0/-1", "above_valence_band_eV": 0.81, "below_conduction_band_eV": 0.53}], "formation_energy_with_fermi_level_at_valence_band_top_eV": {"+1": 0.24, "0": 0.97, "-1": 1.78}, "formation_energy_with_fermi_level_in_mid_gap_eV": 0.91, "growth_for_these_energies": {"favours_the_defect": "most", "chemical_potentials_from_elements_at_0_K_eV": {"Se": -0.01, "Sb": -0.71}, "in_equilibrium_with": ["the phases into which the crystal would decompose, in its place", "solid Sb₂Se₃ from the Materials Project", "solid SbSe₂ (structure by analogy)"]}, "opposite_growth": {"chemical_potentials_from_elements_at_0_K_eV": {"Se": -0.48, "Sb": 0.0}, "in_equilibrium_with": ["the phases into which the crystal would decompose, in its place", "elemental Sb", "solid Sb₂Se₃ from the Materials Project"], "adds_to_formation_energy_eV": 1.18}, "unpaired_electrons": {"+1": 0, "0": 1, "-1": 0}, "capture_of_a_carrier": {"charge_before": 0, "captures": "hole", "zero_phonon_line_eV": 0.73, "relaxation_energy_eV": 0.35, "mean_phonon_energy_meV": 9, "huang_rhys_factor": 39.3, "classical_barrier_to_nonradiative_capture_eV": 0.1, "emission_peak_if_radiative_eV": 0.38, "emission_width_at_300_K_eV": 0.32}}, "structure": {"cell": {"a": 11.902, "b": 4.065, "c": 11.578}, "sites": [["Bi", "4c", 0.0098, 0.25, 0.1671], ["Sb", "4c", 0.3517, 0.25, 0.9546], ["Se", "4c", 0.0543, 0.25, 0.6293], ["Se", "4c", 0.2105, 0.25, 0.3049], ["Se", "4c", 0.3728, 0.25, 0.5556]], "relaxed_in": "r²SCAN+rVV10", "starting_structure": "a calculated one from the Materials Project"}, "ground_state": {"method": "r²SCAN+rVV10", "program": "our DFT code", "energy_above_hull_meV_per_atom": 5, "magnetic_order": "none"}, "notes_on_the_results": {"notes": ["Aligned by the mean electrostatic potential, HSE06's valence-band top lies 0.18 eV below r²SCAN+rVV10's, and its conduction-band bottom 0.10 eV above r²SCAN+rVV10's, whose gap is 1.06 eV with the supercell's settings. These values leave out spin–orbit coupling, which narrows the ground state's gap by 0.29 eV. Unless it is said below, a deep level stays put while those edges move, so its depth changes by that edge's shift.", "At a charge of +1, it has 5 Se at 2.36 to 3.21 Å, where Sb had 5 Se at 2.60 to 3.08 Å, and lies 0.4 Å off the site. At a charge of 0, with one unpaired electron and 66% of the atoms' spin on two Se, it has 2 Se at 2.34 to 2.39 Å, where Sb had 5 Se at 2.60 to 3.08 Å (of which 3 Se are now 3.05 to 3.56 Å away), and lies 0.5 Å off the site. At a charge of −1, it has 2 Se at 2.37 to 2.40 Å, where Sb had 5 Se at 2.60 to 3.08 Å (of which 3 Se are now 3.53 to 3.64 Å away), and lies 0.8 Å off the site.", "These energies put the crystal 5 meV per atom above its competing phases of other formulas, which is within the functional's error, so it is taken as level with them, which narrows the chemical potentials' range or fixes them.", "At a charge of 0 the defect can capture a hole from the valence-band top, which frees 0.73 eV. The atoms then move, by 8.3 amu^½ Å in mass-weighted distance, and give 0.35 eV to phonons, so the emission peaks at 0.38 eV. Of that relaxation, 0.07 eV is the correction for the cell's size, mostly for the ions' polarisation beyond it. The motion and its forces are only those within the cell. By the forces that set off that motion, the phonons' mean energy is 9 meV, and so the Huang–Rhys factor is 39. That makes the band 0.13 eV wide at half its height in the cold, and 0.32 eV at 300 K. The two states' parabolas cross 0.10 eV up, which is the classical barrier to capture without light. Any error in HSE06's gap passes into these energies. Stiff modes rule the phonons' mean energy, so the Huang–Rhys factor is a lower bound. In our tests in GaN, this method's emission peaks were 0.15 to 0.9 eV too low.", "The charge 0 is stable by only 0.04 eV, which is within this method's error, so it may not be stable at all. Only the nearest neighbours are listed, so longer bonds may be left out."]}, "run_times": {"this_property": ["Our DFT code, r²SCAN single point (20 atoms, 20 k-points): 20 s on 4 vCPUs (Intel Xeon 6975P-C).", "Our DFT code, r²SCAN single point (20 atoms, 84 k-points): 15 s on 16 vCPUs (AMD EPYC).", "Our DFT code, r²SCAN single point with band energies, 3 runs (20 atoms, 20 k-points): from 13 s (bands at 22 k-points) to 21 s (bands at 54 k-points) on 16 vCPUs (AMD EPYC), summing to 50 s.", "Our DFT code, r²SCAN single point with band energies, 3 runs (20 atoms): from 18 s (20 k-points, bands at 10 k-points) to 28 s (32 k-points, bands at 4 k-points) on 4 vCPUs, summing to 72 s.", "Our DFT code, HSE06 single point with band energies (20 atoms, 32 k-points, bands at 3 k-points): 4.4 min on 32 vCPUs (AMD EPYC).", "Our DFT code, r²SCAN DFPT Γ-point phonons, permittivity and Born charges with their ground state (20 atoms, 40 k-points, further k-points of its own for the field's response): 49 min on 4 vCPUs (AMD EPYC 7R43).", "pydefect, finite-size charge corrections, 12 runs: 2 to 4 s each on 4 vCPUs, summing to 39 s.", "Its runs, timed or not, include those on the perfect crystal, and any on an element, but not those behind its hull of competing phases."]}}